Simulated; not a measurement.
{"material": "R-3m PtCoO₂(01-12) on P4₂/ncm AuBr(001)", "family": "metals on semiconductors and insulators", "design": {"substrate": "AuBr", "film": "PtCoO2", "fit": 1}, "method": "One abrupt interface between two stoichiometric slabs in vacuum, at 0 K, with the film strained to the substrate. Indices are on the axes of each space group's standard setting. Each crystal was relaxed beforehand in r²SCAN+rVV10 in VASP. The learned potential PET-MAD ranked its faces and endings, and with D3 chose the arrangement, and but for magnetic metals and some other magnets set the film's thinning and inner displacements and each slab's far face, which DFT holds as they are. r²SCAN+rVV10 in our DFT code (PAW, 480 eV, dipole correction) relaxed up to 6 Å on each side of the interface, and the same atoms of each slab alone, for up to three pairs of endings. The values are those of the pair with the highest work of separation less the cost of its two cuts, which is the potential's less what the bare slabs gain in DFT. Band edges are those of the unstrained bulk crystals in HSE06, plus any spin–orbit shift from r²SCAN in VASP, lined up by the atoms' potentials in each slab's middle, and followed to the interface along any field there.", "check_against_measurements": {"summary": "The barriers were compared with published measurements on 249 pairs, whatever face was measured and with a pair's two barriers related by its measured gap, and were 0.45 eV off for electrons and 0.53 for holes (root mean square), with the largest misses on wide gaps. Their differences between two substrates under one metal beat predicting none, though for electrons only narrowly without the gaps of over 5 eV, but those between two metals on one substrate didn't: they were 0.44 eV off against 0.38, though 70% of those measured at 0.2 eV or more had the right sign. The works were compared with those of 62 pairs, mostly from liquid drops on ceramics or glass and then raised by 28% (the median by which the solid metals' calculated surface energies exceed their liquids' measured surface tensions), and were 0.76 J/m² too high on average, most of all on nitrides, SiC and diamond, and their differences were worse than predicting none (1.04 against 0.54 J/m²). The dipole is unchecked. Where two metals' barriers were calculated to differ by 0.65 eV or more, the measured difference was typically a third of that, so a ranking of metals is the calculation's, and may not hold in real contacts. The 25 electron barriers that were calculated at 0.6 eV or less, with 1.5 eV or more for holes, were 0.5 eV too low on average. About a fifth of the library was added after this comparison: most of its magnets, ordered alloys and semimetals, every crystal of over 24 atoms, and those with Pr, Nd or a noble gas. Eleven electron barriers with those metals, seven of them Cr's, were then 0.77 eV off, or 0.43 without Cr on BN, which was 2.2 eV too low. Three more were stopped unfinished.", "properties": {"electron barrier": {"bar": "missed, with an error in a change of substrate of 0.63 eV, against a bar of 0.40 and 1.31 for predicting no change", "least_change_taken_as_resolved": "0.65 eV"}, "hole barrier": {"bar": "missed, with an error in a change of substrate of 0.80 eV, against a bar of 0.40 and 1.71 for predicting no change", "least_change_taken_as_resolved": "0.8 eV"}}, "failed": {"a barrier's change between two metals on one substrate": "an error of 0.44 eV, against a bar of 0.40 and 0.38 for predicting no change", "work of separation": "an error in a change of 1.04 J/m², against a bar of 0.45 and 0.54 for predicting no change"}}, "warnings": ["Nothing tests how far the two crystals would react in time, or whether this interface could be grown. Other faces, endings or oxygen contents can give very different values."], "caution": "Some of these results are doubtful; see the notes after them.", "substrate": {"formula": "AuBr", "space_group": "P4_2/ncm", "lattice_lengths_A": [4.184, 4.184, 12.564], "face": "(001)", "cells_in_the_ending": 1, "outer_planes_before_relaxing": "Br, Au₂ at 2.0 Å", "on_the_relaxed_bare_face": "each element's outermost atom lies at a depth of 0.0 Å for Br and 2.0 Å for Au", "hse06_gap_eV": 2.5, "r2scan_rvv10_gap_without_spin_orbit_coupling_eV": 1.82, "spin_orbit_coupling_included": true, "bare_ionisation_energy_eV": 5.8, "bare_electron_affinity_eV": 3.3}, "film": {"formula": "PtCoO2", "space_group": "R-3m", "lattice_lengths_A": [2.815, 2.815, 17.819], "face": "(01-12)", "cells_in_the_ending": 1, "outer_planes_before_relaxing": "O, PtCo at 0.5 Å, O at 1.1 Å, O at 2.4 Å", "on_the_relaxed_bare_face": "each element's outermost atom lies at a depth of 0.0 Å for O, 0.5 Å for Co and 0.5 Å for Pt", "note": "The lattice lengths are the unstrained crystal's, and the bare levels the strained film's.", "bare_work_function_eV": 5.03}, "fit": "6 cells of PtCoO₂(01-12) on 6 of AuBr(001), with [2-1-10] along [100], in 105.0 Å² and 192 atoms; the film is strained by +1.9% and −0.9% in the plane and −0.3% along its normal", "values": {"electron_barrier_eV": 1.36, "hole_barrier_eV": 1.14, "work_of_separation_J_per_m2": 0.38, "shortest_distance_across_A": 2.71, "interface_dipole_eV": 0.38}, "standard_errors": {}, "definitions": {"electron_barrier_eV": "The substrate's conduction edge less the Fermi level.", "hole_barrier_eV": "The Fermi level less the substrate's valence edge.", "work_of_separation_J_per_m2": "The energy to part the interface into two relaxed slabs, with the film still strained.", "shortest_distance_across_A": "The shortest distance between an atom of the substrate and one of the film.", "interface_dipole_eV": "How far joining raises the film's levels against the substrate's, from where a common vacuum level puts them."}, "search": ["the learned potential PET-MAD, with D3's dispersion, relaxed 32 placings, and has a work of separation of 0.40 J/m² for this one", "AuBr ends, before relaxing and in one cell of its face, in Br, Au₂ at 2.0 Å", "PtCoO₂ ends, before relaxing and in one cell of its face, in O, PtCo at 0.5 Å, O at 1.1 Å, O at 2.4 Å"], "other_endings": [], "bonding": "shortest distance across 2.71 Å (Co–Br, the film's atom first); contacts within 1.17 times their covalent radii and 0.7 Å of both atoms' shortest: Co–Br 1.0 per nm² at 2.71 Å, Pt–Br 1.0 per nm² at 2.93 Å", "structure": {"cell_A": [[8.367, 0.0, 0.0], [0.0, 12.551, 0.0], [0.0, 0.0, 43.2]], "symbols": "Br Au Au Br Br Au Au Br Br Au Au Br Br Au Au Br Br Au Au Br Br Au Au Br Br Au Au Br Br Au Au Br Br Au Au Br Br Au Au Br Br Au Au Br Br Au Au Br Br Au Au Br Br Au Au Br Br Au Au Br Br Au Au Br Br Au Au Br Br Au Au Br O Co Pt O O Co Pt O O Co Pt O O Co Pt O O Co Pt O O Co Pt O O Co Pt O O Co Pt O O Co Pt O O Co Pt O O Co Pt O O Co Pt O O Co Pt O O Co Pt O O Co Pt O O Co Pt O O Co Pt O O Co Pt O O Co Pt O O Co Pt O O Co Pt O O Co Pt O O Co Pt O O Co Pt O O Co Pt O O Co Pt O O Co Pt O O Co Pt O O Co Pt O O Co Pt O", "substrate_atoms": 72, "positions_from_the_learned_potential_A": [[0.0, 2.09, 7.06], [1.05, 1.04, 9.05], [3.14, 3.13, 9.05], [2.09, 12.54, 11.04], [0.0, 2.09, 13.34], [3.14, 1.05, 15.33], [1.05, 3.14, 15.33], [2.09, 0.0, 17.31], [0.12, 1.92, 19.5], [1.11, 1.04, 21.61], [3.2, 3.08, 21.39], [2.1, 0.33, 23.84], [0.0, 6.27, 7.06], [1.05, 5.22, 9.05], [3.14, 7.31, 9.05], [2.09, 4.18, 11.04], [0.0, 6.28, 13.34], [3.14, 5.23, 15.33], [1.05, 7.32, 15.33], [2.09, 4.18, 17.31], [8.24, 6.45, 19.49], [0.97, 5.29, 21.35], [3.06, 7.36, 21.67], [2.03, 4.16, 23.25], [0.0, 10.46, 7.06], [1.05, 9.41, 9.05], [3.14, 11.5, 9.05], [2.09, 8.36, 11.04], [0.0, 10.46, 13.34], [3.14, 9.41, 15.33], [1.05, 11.5, 15.33], [2.09, 8.37, 17.31], [8.29, 10.49, 19.91], [1.0, 9.4, 21.86], [3.13, 11.54, 21.98], [1.98, 8.16, 23.82], [4.19, 2.09, 7.06], [5.23, 1.04, 9.05], [7.32, 3.13, 9.05], [6.28, 12.54, 11.04], [4.18, 2.09, 13.34], [7.32, 1.05, 15.33], [5.23, 3.14, 15.33], [6.28, 0.0, 17.31], [4.33, 1.89, 19.57], [5.32, 0.98, 21.7], [7.37, 3.08, 21.35], [6.56, 0.38, 23.91], [4.19, 6.27, 7.06], [5.23, 5.22, 9.05], [7.32, 7.31, 9.05], [6.28, 4.18, 11.04], [4.18, 6.28, 13.34], [7.32, 5.23, 15.33], [5.23, 7.32, 15.33], [6.28, 4.18, 17.31], [4.08, 6.45, 19.58], [5.2, 5.28, 21.43], [7.24, 7.38, 21.6], [6.3, 4.12, 23.29], [4.19, 10.46, 7.06], [5.23, 9.41, 9.05], [7.32, 11.5, 9.05], [6.28, 8.36, 11.04], [4.18, 10.46, 13.34], [7.32, 9.41, 15.33], [5.23, 11.5, 15.33], [6.28, 8.37, 17.31], [4.14, 10.47, 19.98], [5.22, 9.4, 21.95], [7.36, 11.56, 21.97], [6.33, 8.22, 23.85], [8.19, 3.48, 36.14], [6.79, 2.38, 35.66], [8.19, 5.38, 35.62], [8.19, 1.11, 35.23], [6.8, 2.74, 33.85], [8.19, 1.57, 33.37], [6.79, 4.71, 33.32], [6.8, 0.4, 32.85], [8.19, 2.05, 31.54], [6.79, 0.88, 31.03], [8.19, 4.02, 31.02], [8.19, 12.25, 30.51], [6.8, 1.35, 29.2], [8.19, 0.18, 28.66], [6.8, 3.32, 28.73], [6.8, 5.29, 28.21], [8.19, 0.65, 26.8], [6.8, 5.66, 26.41], [8.19, 2.64, 26.43], [8.2, 4.55, 25.93], [8.19, 9.76, 36.14], [6.79, 8.65, 35.66], [8.19, 11.66, 35.62], [8.19, 7.38, 35.23], [6.8, 9.02, 33.85], [8.19, 7.84, 33.37], [6.79, 10.98, 33.32], [6.8, 6.67, 32.85], [8.19, 8.33, 31.54], [6.79, 7.15, 31.03], [8.19, 10.29, 31.02], [8.19, 5.98, 30.52], [6.8, 7.64, 29.21], [8.19, 6.47, 28.69], [6.79, 9.61, 28.73], [6.8, 11.56, 28.16], [8.2, 6.93, 26.82], [6.79, 11.95, 26.32], [8.19, 8.94, 26.45], [8.2, 10.82, 25.89], [2.61, 3.48, 36.14], [1.22, 2.38, 35.66], [2.61, 5.38, 35.62], [2.61, 1.11, 35.23], [1.22, 2.74, 33.85], [2.61, 1.57, 33.37], [1.22, 4.71, 33.32], [1.22, 0.4, 32.85], [2.61, 2.05, 31.54], [1.22, 0.88, 31.03], [2.61, 4.02, 31.02], [2.61, 12.25, 30.52], [1.22, 1.36, 29.21], [2.61, 0.18, 28.68], [1.21, 3.32, 28.74], [1.21, 5.29, 28.22], [2.62, 0.65, 26.84], [1.22, 5.66, 26.42], [2.61, 2.64, 26.46], [2.62, 4.54, 25.99], [2.61, 9.76, 36.14], [1.22, 8.65, 35.66], [2.61, 11.66, 35.62], [2.61, 7.38, 35.23], [1.22, 9.02, 33.85], [2.61, 7.84, 33.37], [1.22, 10.98, 33.32], [1.22, 6.67, 32.85], [2.61, 8.33, 31.54], [1.22, 7.15, 31.03], [2.61, 10.29, 31.02], [2.61, 5.98, 30.53], [1.22, 7.64, 29.21], [2.61, 6.46, 28.7], [1.21, 9.6, 28.73], [1.21, 11.56, 28.17], [2.62, 6.92, 26.84], [1.23, 11.95, 26.35], [2.62, 8.92, 26.45], [2.63, 10.81, 25.93], [5.4, 3.48, 36.14], [4.01, 2.38, 35.66], [5.4, 5.38, 35.62], [5.4, 1.11, 35.23], [4.01, 2.74, 33.85], [5.4, 1.57, 33.37], [4.0, 4.71, 33.32], [4.01, 0.4, 32.85], [5.4, 2.05, 31.54], [4.01, 0.88, 31.03], [5.4, 4.02, 31.02], [5.4, 12.25, 30.51], [4.01, 1.35, 29.21], [5.41, 0.18, 28.67], [4.01, 3.32, 28.74], [4.01, 5.29, 28.24], [5.4, 0.65, 26.83], [4.01, 5.65, 26.44], [5.4, 2.64, 26.45], [5.4, 4.55, 25.97], [5.4, 9.76, 36.14], [4.01, 8.65, 35.66], [5.4, 11.66, 35.62], [5.4, 7.38, 35.23], [4.01, 9.02, 33.85], [5.4, 7.84, 33.37], [4.0, 10.98, 33.32], [4.01, 6.67, 32.85], [5.4, 8.33, 31.54], [4.01, 7.15, 31.03], [5.4, 10.29, 31.02], [5.4, 5.98, 30.52], [4.01, 7.64, 29.21], [5.41, 6.46, 28.69], [4.01, 9.59, 28.72], [4.01, 11.56, 28.2], [5.41, 6.92, 26.84], [4.0, 11.93, 26.4], [5.39, 8.93, 26.44], [5.37, 10.82, 25.91]], "relaxed_positions_A": [[0.0, 2.09, 7.06], [1.05, 1.04, 9.05], [3.14, 3.13, 9.05], [2.09, 12.54, 11.04], [0.0, 2.09, 13.34], [3.14, 1.05, 15.33], [1.05, 3.14, 15.33], [2.09, 0.0, 17.31], [0.1, 1.93, 19.48], [1.1, 1.06, 21.6], [3.2, 3.08, 21.37], [2.11, 0.31, 23.77], [0.0, 6.27, 7.06], [1.05, 5.22, 9.05], [3.14, 7.31, 9.05], [2.09, 4.18, 11.04], [0.0, 6.28, 13.34], [3.14, 5.23, 15.33], [1.05, 7.32, 15.33], [2.09, 4.18, 17.31], [8.25, 6.41, 19.44], [1.0, 5.28, 21.3], [3.08, 7.35, 21.55], [2.06, 4.2, 23.23], [0.0, 10.46, 7.06], [1.05, 9.41, 9.05], [3.14, 11.5, 9.05], [2.09, 8.36, 11.04], [0.0, 10.46, 13.34], [3.14, 9.41, 15.33], [1.05, 11.5, 15.33], [2.09, 8.37, 17.31], [8.28, 10.51, 19.83], [1.02, 9.39, 21.75], [3.12, 11.55, 21.89], [2.12, 8.25, 23.68], [4.19, 2.09, 7.06], [5.23, 1.04, 9.05], [7.32, 3.13, 9.05], [6.28, 12.54, 11.04], [4.18, 2.09, 13.34], [7.32, 1.05, 15.33], [5.23, 3.14, 15.33], [6.28, 0.0, 17.31], [4.33, 1.86, 19.57], [5.32, 0.99, 21.7], [7.36, 3.1, 21.34], [6.57, 0.35, 23.85], [4.19, 6.27, 7.06], [5.23, 5.22, 9.05], [7.32, 7.31, 9.05], [6.28, 4.18, 11.04], [4.18, 6.28, 13.34], [7.32, 5.23, 15.33], [5.23, 7.32, 15.33], [6.28, 4.18, 17.31], [4.1, 6.4, 19.48], [5.2, 5.27, 21.36], [7.26, 7.36, 21.54], [6.28, 4.15, 23.26], [4.19, 10.46, 7.06], [5.23, 9.41, 9.05], [7.32, 11.5, 9.05], [6.28, 8.36, 11.04], [4.18, 10.46, 13.34], [7.32, 9.41, 15.33], [5.23, 11.5, 15.33], [6.28, 8.37, 17.31], [4.12, 10.5, 19.87], [5.23, 9.41, 21.8], [7.36, 11.55, 21.9], [6.37, 8.28, 23.71], [8.19, 3.49, 36.19], [6.79, 2.39, 35.71], [8.19, 5.39, 35.67], [8.19, 1.11, 35.28], [6.8, 2.75, 33.9], [8.19, 1.57, 33.42], [6.79, 4.72, 33.37], [6.8, 0.4, 32.9], [8.19, 2.06, 31.59], [6.8, 0.89, 31.08], [8.19, 4.02, 31.08], [8.19, 12.25, 30.56], [6.8, 1.37, 29.24], [8.19, 0.18, 28.7], [6.8, 3.32, 28.76], [6.8, 5.28, 28.25], [8.19, 0.64, 26.85], [6.8, 5.65, 26.44], [8.19, 2.64, 26.45], [8.19, 4.56, 25.94], [8.19, 9.77, 36.19], [6.79, 8.66, 35.71], [8.19, 11.67, 35.67], [8.19, 7.39, 35.28], [6.8, 9.03, 33.9], [8.19, 7.85, 33.42], [6.79, 10.99, 33.37], [6.8, 6.68, 32.9], [8.19, 8.34, 31.59], [6.8, 7.16, 31.08], [8.19, 10.3, 31.08], [8.19, 5.98, 30.57], [6.8, 7.65, 29.25], [8.19, 6.46, 28.73], [6.8, 9.61, 28.76], [6.8, 11.55, 28.21], [8.19, 6.92, 26.88], [6.79, 11.93, 26.37], [8.19, 8.93, 26.47], [8.2, 10.82, 25.9], [2.61, 3.49, 36.19], [1.22, 2.39, 35.71], [2.61, 5.39, 35.67], [2.61, 1.11, 35.28], [1.22, 2.75, 33.9], [2.61, 1.57, 33.42], [1.22, 4.72, 33.37], [1.22, 0.4, 32.9], [2.61, 2.06, 31.59], [1.22, 0.89, 31.08], [2.61, 4.02, 31.08], [2.61, 12.25, 30.57], [1.21, 1.37, 29.25], [2.61, 0.18, 28.72], [1.21, 3.32, 28.77], [1.21, 5.28, 28.26], [2.61, 0.64, 26.88], [1.22, 5.65, 26.45], [2.61, 2.64, 26.49], [2.62, 4.55, 26.0], [2.61, 9.77, 36.19], [1.22, 8.66, 35.71], [2.61, 11.67, 35.67], [2.61, 7.39, 35.28], [1.22, 9.03, 33.9], [2.61, 7.85, 33.42], [1.22, 10.99, 33.37], [1.22, 6.68, 32.9], [2.61, 8.34, 31.59], [1.22, 7.16, 31.08], [2.61, 10.3, 31.08], [2.61, 5.98, 30.58], [1.22, 7.65, 29.25], [2.61, 6.46, 28.74], [1.21, 9.6, 28.76], [1.21, 11.55, 28.22], [2.61, 6.91, 26.9], [1.22, 11.93, 26.39], [2.62, 8.91, 26.5], [2.63, 10.81, 25.96], [5.4, 3.49, 36.19], [4.01, 2.39, 35.71], [5.4, 5.39, 35.67], [5.4, 1.11, 35.28], [4.01, 2.75, 33.9], [5.4, 1.57, 33.42], [4.01, 4.72, 33.37], [4.01, 0.4, 32.9], [5.4, 2.06, 31.59], [4.01, 0.89, 31.08], [5.4, 4.02, 31.08], [5.4, 12.25, 30.57], [4.01, 1.36, 29.25], [5.41, 0.18, 28.72], [4.01, 3.32, 28.77], [4.01, 5.28, 28.27], [5.4, 0.64, 26.87], [4.01, 5.65, 26.46], [5.4, 2.64, 26.47], [5.39, 4.55, 25.98], [5.4, 9.77, 36.19], [4.01, 8.66, 35.71], [5.4, 11.67, 35.67], [5.4, 7.39, 35.28], [4.01, 9.03, 33.9], [5.4, 7.85, 33.42], [4.01, 10.99, 33.37], [4.01, 6.68, 32.9], [5.4, 8.34, 31.59], [4.01, 7.16, 31.08], [5.4, 10.3, 31.08], [5.4, 5.98, 30.57], [4.01, 7.64, 29.25], [5.4, 6.46, 28.73], [4.01, 9.6, 28.77], [4.01, 11.55, 28.25], [5.4, 6.91, 26.89], [4.01, 11.92, 26.44], [5.39, 8.92, 26.49], [5.38, 10.81, 25.94]], "largest_force_eV_per_A": 0.019}, "notes_on_the_results": {"known_limit": "Against measurements of liquid metals on crystals with a gap, this method's works of separation did worse than predicting no change. They are those of ideal, clean faces, and can be many times the measured ones, above all on diamond, SiC and nitrides. ", "warnings": ["The calculated cell of AuBr differs in shape from its measured one by over 5%, so the fit and the strains may not be the real crystal's."]}, "run_times": ["structure search with the learned potential PET-MAD and D3 (192 atoms): 415 s on 16 vCPUs (AMD EPYC).", "r²SCAN+rVV10 potentials and edges of a bulk crystal in our DFT code (8 atoms): 5 s on 16 vCPUs (AMD EPYC).", "HSE06 band edges of a bulk crystal in our DFT code (8 atoms): 9 s on 16 vCPUs (AMD EPYC).", "r²SCAN+rVV10 relaxation of a slab in our DFT code, 3 runs (72 to 192 atoms): 49 to 452 s each on 16 vCPUs (AMD EPYC).", "r²SCAN+rVV10 single point of a slab in our DFT code (192 atoms): 298 s on 60 vCPUs (AMD EPYC).", "r²SCAN+rVV10 single point of a slab in our DFT code, 2 runs (72 to 120 atoms): 145 to 226 s each on 16 vCPUs (AMD EPYC)."]}